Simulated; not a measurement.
{"formula": "Cs2LiScCl6", "space_group": "R-3m", "property": "point defect", "of": {"defect": "Sc on Li's site"}, "method": {"name": "HSE06 supercell at one k-point, with the atoms held where r²SCAN+rVV10 left them after a search in PBEsol, and corrected for its size", "program": "VASP 6.6.1, with our DFT code for the band gap and the permittivities, and pydefect 0.10.1 for the correction"}, "notes": ["Charges from +2 to 0 were calculated, in a supercell of 60 atoms whose images lie 12.5 Å apart. There, at one mean-value k-point, away from Γ, VASP relaxed ten defect structures with PBEsol, and then, with r²SCAN+rVV10, the best at each charge that the defect held. A relaxation stops, often at its first step in the second functional, once it is predicted to gain under 4 meV more in the first or 8 meV in the second, and that gain is counted. One that runs out of steps may have up to 50 meV left. The size correction (after Kumagai and Oba) uses a static permittivity of 7.4 to 8.5 by axis.", "The remaining notes are on the crystal's structure and ground state.", "The gap of a halide in r²SCAN+rVV10 is typically 25 to 35% too narrow, by our tests."], "caution": "Some of these results are doubtful; see the notes after them.", "structure": {"cell": {"a": 7.224, "c": 35.647}, "sites": [["Cs", "6c", 0, 0, 0.1261], ["Cs", "6c", 0, 0, 0.2893], ["Li", "6c", 0, 0, 0.4109], ["Sc", "3a", 0, 0, 0], ["Sc", "3b", 0, 0, 0.5], ["Cl", "18h", 0.1588, 0.8412, 0.4583], ["Cl", "18h", 0.1627, 0.8373, 0.0401]], "relaxed_in": "r²SCAN+rVV10", "starting_structure": "a measured one from the Crystallography Open Database"}, "values": {"stable_charges": null, "transition_levels": null}, "ground_state": {"method": "r²SCAN+rVV10", "program": "our DFT code", "energy_above_hull_meV_per_atom": 0, "magnetic_order": "none"}, "notes_on_the_results": {"notes": ["VASP then ran HSE06 on three of the defect's structures and on the perfect cell, with the atoms held. Those are the states that were stable in r²SCAN or might become so, with any other spin that lay lowest in PBEsol but that neither of the two could hold, and the hybrid hasn't tested any other charge. The valence-band top is the perfect cell's highest level, moved by r²SCAN's step from its k-point to the true top, and the gap of 5.4 eV is HSE06's by our DFT code.", "Its levels in HSE06 aren't settled, since not every run finished soundly.", "Counting from the valence-band top, the study from r²SCAN+rVV10's energies, in the same gap, has (+2/+1) at 3.32 eV; (+1/0) at 4.59 eV.", "These further numbers aren't settled. By HSE06's own states, at +2 and +1, (+2/+1) lies 1.99 eV below the conduction-band bottom."], "on_the_method": {"known_error": "This sort of defect wasn't checked systematically, but donors' levels deeper than 0.1 eV were 0.3 eV from measured ones on average, and anion vacancies' 0.5 eV."}}, "run_times": {"this_property": ["Our DFT code, r²SCAN single point, 2 runs (20 atoms): 8 s (25 k-points) and 22 s (108 k-points) on 4 vCPUs (AMD EPYC).", "Our DFT code, r²SCAN single point with band energies (20 atoms, 25 k-points, bands at 26 k-points): 11 s on 16 vCPUs (AMD EPYC).", "Our DFT code, r²SCAN single point with band energies (20 atoms, 25 k-points, bands at 3 k-points): 10 s on 4 vCPUs (AMD EPYC).", "Our DFT code, HSE06 single point (20 atoms, 16 k-points): 31 s on 16 vCPUs (AMD EPYC).", "Our DFT code, r²SCAN single point with band energies (20 atoms, 32 k-points, bands at 4 k-points): 24 s on 4 vCPUs (Intel Xeon).", "Our DFT code, r²SCAN DFPT Γ-point phonons, permittivity and Born charges with their ground state (20 atoms, 25 k-points, further k-points of its own for the field's response): 31 s on 16 vCPUs (AMD EPYC).", "pydefect, finite-size charge corrections, 9 runs: 2 to 3 s each on 4 vCPUs (AMD EPYC), summing to 20 s.", "Its runs, timed or not, include those on the perfect crystal, and the semilocal search for the defect's structures."]}}